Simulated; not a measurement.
{"material": "amorphous SiO₂/largely crystalline HfO₂ with an oxide layer of 75% Ti and 25% Pr", "family": "dipole layers between amorphous silica and largely crystalline hafnia", "design": {"dopant": "Ti", "codopant": "Pr", "share": 25}, "added_cations_1e14_per_cm2": {"Pr": 1.81, "Ti": 5.44}, "method": "Learned potentials made this structure. NEP89 quenched the two films, and PET-MAD relaxed them, and then, with every mass set to 25 u, melted the middle of the stack at 5000 K, held it at 3200 K for 4.5 ps, cooled it to 1400 K in 9 ps and then to 100 K, and relaxed it. r²SCAN in our DFT code at 500 eV (PAW, Γ point, dipole correction) then relaxed it for up to 12 steps, towards 0.12 eV/Å. Atoms tagged 0 stayed where the potentials put them, and those tagged 2 moved as one body. The undoped stacks' and crystalline oxides' values were calculated beforehand in our DFT code, with the same PAW files. A threshold shift is the vacuum step of a blank, which is the same stack with a layer of HfO₂, less this stack's. The learned potential is poor for open 4f shells, so it melted La in place of Pr, and only the DFT relaxation tells the two apart. There Pr is trivalent, with its 4f electrons held in the core, so their levels are left out of the gap.", "check_against_measurements": "This method missed its check: for six elements, differences between mean shifts were 0.32 V off, where 0.25 was allowed and predicting no change gives 0.44. That supports a large change's direction, and not its size. The other quantities are unchecked. No measured shift was compared for Pr. Measured with Ti alone, in other stacks: about +0.25 V for 1 nm of its oxide (Maeng et al., Applied Physics Letters 96, 082905, 2010).", "limits": "There is no silicon channel, gate metal or fixed charge, and the layer was put at the interface by hand. The potentials have no explicit long-range electrostatics. PET-MAD's energies favour large dipoles more than r²SCAN's do, so it probably exaggerates differences between layers. The slab's free faces can set its gap. The melt's height is fixed by an assumed volume for each oxide, which the added thickness mostly repeats.", "note": "This is one small glass. Its step scatters from glass to glass by 0.6 to 1.2 V, depending on the layer, so only the mean of many is a prediction. A state's shares are as our DFT code divides it among the atoms, and another division would give other shares.", "caution": "Some of these results are doubtful; see the notes after them.", "zero_of_the_shifts": "The blank only adds HfO₂ to HfO₂, which should shift nothing, yet its vacuum step lies 0.26 ± 0.05 V from that of the stack with no layer, for an unknown cause. So the zero of these shifts is unsure by about that much, and those from the blank were mostly more negative than the measured ones. This layer's mean shift is negative from the blank and positive from the stack with no layer, so the calculation doesn't show which way it moves a threshold.", "threshold_shift_of_all_cells_V": {"mean": -0.144, "standard_error": 0.068, "cells": 127, "mean_from_the_stack_with_no_layer": 0.122}, "r2SCAN": {"vacuum_step_hafnia_less_silica_eV": -0.679, "slab_gap_eV": 3.068, "highest_filled_state_shares": {"Si": 0.0, "O": 0.95, "Hf": 0.05, "Ti": 0.0, "Pr": 0.0}, "lowest_empty_state_shares": {"Si": 0.0, "O": 0.21, "Hf": 0.03, "Ti": 0.74, "Pr": 0.01}, "threshold_shift_V": -1.342, "largest_force_left_eV_per_angstrom": 0.967, "dopants": {"Pr": {"effective_coordination_number": 5.13, "oxygen_bond_angstrom": 2.435, "share_of_its_oxygens_on_Si": 0.64, "share_of_its_oxygens_on_Hf": 0.27}, "Ti": {"effective_coordination_number": 4.35, "oxygen_bond_angstrom": 1.862, "share_of_its_oxygens_on_Si": 0.27, "share_of_its_oxygens_on_Hf": 0.69}}, "Si_O_Si_bridges": 42, "oxygens_on_one_Si": 12, "O_O_bonds": 0}, "structure_from_the_learned_potentials": {"cell_angstrom": [10.5, 10.5, 29.0], "elements": "Si O O Si O O Si O O O O O O O O O O O Si Si O Si O O O O Si Si O O Si O O Si Si O Si O Si Si O O O O Si Si O O O O O O O Si Si O O O Si Si Si O O Si O O O Si O O O Si O Hf Hf O Hf O O O Hf O O Hf O O O O O O Hf Hf Hf O O O O Hf O Hf Hf O O Hf Hf O O Hf O Hf Hf O Hf O Hf O Hf O O O O O Hf O O Hf O O O Hf O O O O O O O O O O O Hf O Hf Ti O O Pr O O Ti O O O O O Pr Ti O Ti Ti O O O O Ti O", "tags": "11011001011100100110111101100100010001010000011110010010001101101000101011122212211221222112121122221112122112222112111122112212112121122122111211111111111111111111111", "positions_angstrom": [[3.05, 8.244, 10.445], [3.509, 6.832, 9.739], [6.627, 9.704, 5.414], [9.727, 0.773, 11.319], [8.724, 6.416, 11.721], [6.718, 4.893, 7.608], [4.509, 2.993, 8.321], [5.869, 2.959, 9.202], [7.6, 8.615, 7.706], [10.248, 0.211, 12.802], [6.323, 5.591, 12.083], [6.95, 9.684, 9.963], [5.556, 5.339, 5.27], [1.045, 4.351, 5.931], [3.828, 9.595, 9.794], [8.348, 3.036, 8.271], [1.243, 9.675, 5.545], [7.725, 4.626, 10.124], [2.146, 3.254, 11.97], [0.204, 8.68, 6.321], [3.357, 8.536, 11.996], [6.996, 10.185, 11.524], [10.051, 7.195, 13.985], [1.563, 2.507, 13.27], [4.457, 6.346, 7.39], [5.618, 0.226, 12.121], [3.644, 4.914, 13.839], [7.862, 9.688, 6.491], [9.864, 2.401, 6.234], [1.244, 4.192, 10.927], [4.021, 10.445, 8.43], [7.293, 3.114, 5.823], [2.915, 6.08, 5.297], [0.988, 2.88, 9.929], [3.371, 5.82, 8.453], [4.822, 3.277, 6.741], [7.117, 3.914, 8.851], [10.309, 10.262, 10.212], [1.555, 5.878, 6.187], [7.391, 5.969, 10.918], [3.652, 4.265, 8.87], [3.831, 10.454, 5.31], [1.917, 5.953, 7.768], [3.85, 1.557, 8.52], [6.113, 4.17, 6.269], [9.702, 0.133, 14.364], [6.841, 7.07, 9.864], [7.366, 3.715, 13.843], [7.608, 8.895, 12.319], [1.891, 1.73, 6.163], [5.171, 9.845, 7.449], [2.304, 2.101, 10.742], [8.015, 0.734, 6.979], [0.844, 2.901, 6.668], [6.648, 5.118, 13.611], [9.223, 9.119, 5.813], [2.683, 10.059, 7.595], [0.941, 3.118, 8.281], [0.091, 8.841, 9.512], [7.636, 8.377, 9.298], [2.395, 0.167, 6.108], [3.505, 3.982, 12.512], [2.651, 8.995, 14.767], [8.362, 2.306, 6.8], [1.433, 8.263, 10.177], [4.749, 7.971, 5.391], [0.517, 7.113, 5.93], [4.431, 6.442, 5.776], [9.187, 8.055, 9.708], [0.293, 8.938, 7.928], [10.197, 2.178, 10.635], [5.069, 9.499, 5.85], [4.902, 0.285, 20.158], [4.152, 2.093, 19.398], [9.061, 0.618, 18.54], [3.726, 9.181, 21.91], [4.844, 7.433, 22.199], [6.209, 0.43, 23.671], [7.912, 9.607, 17.762], [3.725, 5.686, 21.91], [4.841, 0.432, 22.196], [7.63, 4.663, 18.922], [4.814, 5.725, 18.047], [7.507, 9.175, 23.3], [3.726, 2.184, 21.908], [10.341, 7.476, 20.027], [8.977, 5.679, 21.911], [6.253, 2.176, 21.713], [8.651, 0.426, 23.721], [0.166, 2.223, 18.09], [6.878, 9.294, 15.959], [2.259, 9.18, 23.303], [9.234, 3.902, 18.173], [3.402, 3.934, 23.723], [9.968, 5.89, 18.039], [2.453, 3.375, 19.758], [8.651, 3.924, 23.72], [4.841, 3.934, 22.196], [8.656, 7.428, 23.727], [7.504, 2.175, 23.297], [9.471, 6.272, 15.674], [10.372, 4.019, 19.969], [8.564, 9.518, 14.719], [2.256, 2.182, 23.299], [3.945, 7.668, 18.185], [0.96, 3.932, 23.672], [8.978, 9.175, 21.91], [9.049, 7.794, 18.378], [5.868, 3.287, 16.096], [10.095, 7.427, 22.202], [10.091, 3.927, 22.197], [1.007, 9.171, 21.719], [7.506, 5.676, 23.3], [2.09, 5.246, 17.879], [6.377, 9.45, 19.546], [3.408, 7.434, 23.729], [1.391, 9.433, 19.557], [7.772, 0.314, 19.938], [5.22, 1.218, 17.955], [10.445, 0.476, 20.107], [6.255, 9.174, 21.715], [6.214, 7.428, 23.673], [6.114, 5.618, 19.625], [2.507, 9.192, 17.685], [6.21, 3.93, 23.671], [2.256, 5.682, 23.302], [7.479, 7.55, 19.495], [1.003, 2.176, 21.715], [0.514, 10.396, 15.368], [1.038, 5.842, 19.549], [6.254, 5.677, 21.714], [3.561, 6.893, 16.277], [1.004, 5.676, 21.717], [10.417, 9.431, 18.141], [9.135, 4.26, 16.093], [3.402, 0.433, 23.721], [8.976, 2.175, 21.907], [5.182, 5.204, 14.308], [0.965, 7.427, 23.678], [0.96, 0.432, 23.672], [3.561, 1.247, 15.112], [7.717, 2.663, 15.532], [5.01, 7.511, 19.993], [10.092, 0.426, 22.197], [3.848, 7.642, 14.646], [5.498, 8.462, 14.768], [9.303, 1.628, 14.822], [1.564, 2.264, 15.557], [2.376, 0.8, 19.47], [2.919, 4.303, 15.184], [1.426, 8.959, 16.186], [8.195, 2.209, 17.561], [2.325, 7.494, 19.536], [3.056, 6.376, 13.58], [8.129, 0.869, 11.509], [6.54, 0.781, 15.619], [3.545, 0.142, 12.812], [1.136, 2.238, 19.746], [7.662, 6.273, 14.26], [4.94, 1.778, 16.297], [8.543, 7.528, 13.11], [5.472, 8.873, 17.675], [3.495, 2.944, 17.376], [0.52, 7.464, 16.338], [5.068, 3.879, 20.058], [3.526, 4.775, 16.996], [8.145, 7.392, 16.561]]}, "structure_after_r2SCAN": {"cell_angstrom": [10.5, 10.5, 29.0], "elements": "Si O O Si O O Si O O O O O O O O O O O Si Si O Si O O O O Si Si O O Si O O Si Si O Si O Si Si O O O O Si Si O O O O O O O Si Si O O O Si Si Si O O Si O O O Si O O O Si O Hf Hf O Hf O O O Hf O O Hf O O O O O O Hf Hf Hf O O O O Hf O Hf Hf O O Hf Hf O O Hf O Hf Hf O Hf O Hf O Hf O O O O O Hf O O Hf O O O Hf O O O O O O O O O O O Hf O Hf Ti O O Pr O O Ti O O O O O Pr Ti O Ti Ti O O O O Ti O", "tags": "11011001011100100110111101100100010001010000011110010010001101101000101011122212211221222112121122221112122112222112111122112212112121122122111211111111111111111111111", "positions_angstrom": [[3.062, 8.296, 10.443], [3.461, 6.874, 9.724], [6.627, 9.704, 5.414], [9.677, 1.018, 11.153], [8.665, 6.521, 11.576], [6.718, 4.893, 7.608], [4.509, 2.993, 8.321], [5.87, 2.951, 9.19], [7.6, 8.615, 7.706], [10.113, 0.542, 12.661], [6.152, 5.913, 11.889], [6.747, 9.821, 9.809], [5.556, 5.339, 5.27], [1.045, 4.351, 5.931], [3.798, 9.65, 9.798], [8.348, 3.036, 8.271], [1.243, 9.675, 5.545], [7.648, 4.67, 10.125], [1.95, 3.674, 11.966], [0.204, 8.68, 6.321], [3.575, 8.608, 11.948], [6.883, 10.436, 11.325], [9.939, 7.556, 13.763], [1.135, 3.203, 13.231], [4.457, 6.346, 7.39], [5.561, 0.596, 11.902], [3.449, 5.293, 13.726], [7.862, 9.688, 6.491], [9.864, 2.401, 6.234], [1.212, 4.485, 10.722], [4.021, 10.445, 8.43], [7.293, 3.114, 5.823], [2.915, 6.08, 5.297], [0.939, 3.075, 9.911], [3.371, 5.82, 8.453], [4.822, 3.277, 6.741], [7.117, 3.914, 8.851], [10.487, 10.571, 10.093], [1.555, 5.878, 6.187], [7.328, 6.077, 10.798], [3.652, 4.265, 8.87], [3.831, 10.454, 5.31], [1.917, 5.953, 7.768], [3.85, 1.557, 8.52], [6.113, 4.17, 6.269], [9.595, 0.486, 14.236], [6.869, 7.167, 9.713], [7.116, 4.107, 13.616], [7.467, 9.159, 12.148], [1.891, 1.73, 6.163], [5.171, 9.845, 7.449], [2.183, 2.345, 10.894], [8.015, 0.734, 6.979], [0.844, 2.901, 6.668], [6.443, 5.536, 13.444], [9.223, 9.119, 5.813], [2.683, 10.059, 7.595], [0.941, 3.118, 8.281], [0.124, 9.057, 9.525], [7.597, 8.544, 9.295], [2.395, 0.167, 6.108], [3.391, 4.244, 12.478], [2.422, 9.569, 14.017], [8.362, 2.306, 6.8], [1.431, 8.432, 10.258], [4.749, 7.971, 5.391], [0.517, 7.113, 5.93], [4.431, 6.442, 5.776], [9.145, 8.451, 9.842], [0.293, 8.938, 7.928], [10.102, 2.466, 10.56], [5.069, 9.499, 5.85], [4.564, 0.786, 19.817], [3.887, 2.593, 19.087], [8.726, 1.118, 18.254], [3.426, 9.734, 21.547], [4.543, 7.986, 21.836], [5.908, 0.983, 23.308], [7.582, 10.106, 17.463], [3.424, 6.24, 21.548], [4.541, 0.985, 21.834], [7.353, 5.311, 18.547], [4.612, 6.347, 17.495], [7.207, 9.729, 22.937], [3.426, 2.737, 21.546], [9.99, 7.893, 19.71], [8.676, 6.232, 21.548], [5.952, 2.729, 21.35], [8.351, 0.979, 23.359], [-0.058, 2.789, 17.685], [6.655, 9.64, 15.633], [1.958, 9.733, 22.941], [8.932, 4.432, 17.866], [3.102, 4.487, 23.36], [9.748, 6.386, 17.654], [2.165, 3.97, 19.454], [8.351, 4.478, 23.358], [4.541, 4.488, 21.834], [8.356, 7.981, 23.365], [7.203, 2.728, 22.934], [9.273, 6.736, 15.492], [10.07, 4.543, 19.621], [8.417, 9.92, 14.54], [1.955, 2.735, 22.936], [3.595, 8.204, 17.767], [0.659, 4.486, 23.31], [8.678, 9.729, 21.547], [8.742, 8.304, 18.106], [5.613, 3.656, 15.79], [9.795, 7.981, 21.839], [9.791, 4.48, 21.835], [0.706, 9.724, 21.357], [7.206, 6.23, 22.937], [1.951, 5.854, 17.591], [6.047, 9.99, 19.156], [3.107, 7.988, 23.367], [1.099, 10.031, 19.206], [7.436, 0.838, 19.63], [5.03, 1.683, 17.68], [10.147, 1.117, 19.762], [5.954, 9.727, 21.353], [5.914, 7.981, 23.31], [5.8, 6.216, 19.24], [2.204, 9.833, 17.359], [5.909, 4.484, 23.308], [1.955, 6.236, 22.94], [7.13, 8.1, 19.182], [0.702, 2.729, 21.352], [0.456, 10.776, 15.144], [0.784, 6.377, 19.215], [5.954, 6.231, 21.352], [2.946, 7.919, 15.795], [0.704, 6.229, 21.354], [10.015, 9.936, 18.0], [8.861, 4.724, 15.8], [3.102, 0.987, 23.358], [8.675, 2.728, 21.544], [4.973, 5.736, 14.118], [0.664, 7.98, 23.315], [0.66, 0.985, 23.309], [3.38, 1.666, 14.745], [7.524, 3.052, 15.27], [4.646, 8.036, 19.606], [9.792, 0.98, 21.835], [3.589, 8.189, 13.932], [5.253, 8.864, 14.417], [9.165, 1.986, 14.709], [1.313, 2.592, 15.434], [2.09, 1.377, 19.136], [2.775, 4.708, 15.092], [1.524, 9.206, 15.73], [7.891, 2.742, 17.312], [1.976, 8.082, 19.155], [2.678, 6.629, 13.364], [8.074, 1.036, 11.154], [6.348, 1.175, 15.306], [3.448, 0.624, 12.514], [0.846, 2.824, 19.384], [7.495, 6.681, 14.027], [4.782, 2.103, 15.966], [8.469, 7.789, 12.831], [5.164, 9.352, 17.282], [3.193, 3.28, 17.163], [0.215, 8.093, 16.116], [4.759, 4.464, 19.636], [3.344, 5.078, 16.845], [7.864, 7.847, 16.285]]}, "notes_on_the_results": {"known_limit": "Where our DFT code holds a lanthanide's 4f shell in the core, it uses pslibrary's PAW files with an added f projector. That projector was set by agreement with VASP, so a repeat in VASP isn't wholly independent. "}, "run_times": ["melt and quench of 2 cells with the learned potential PET-MAD, 64 runs (167 atoms): 2,218 to 6,392 s each on 4 vCPUs (AMD EPYC, Intel Xeon).", "r²SCAN relaxation in our DFT code, 128 runs (167 atoms): 130 to 1,013 s each on 16 vCPUs (AMD EPYC, Intel Xeon).", "HSE06 single point in our DFT code, 4 runs (167 atoms): 500 to 757 s each on 16 vCPUs (AMD EPYC)."]}